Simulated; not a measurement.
{"material": "amorphous Sb₄₆S₅₄", "nominal_atomic_percent": {"S": 54.0, "Sb": 46.0}, "how_its_cells_were_made": "A learned potential (a NEP) cooled 6 melts of about 100 atoms (starting temperature 1200 K) at 0.7 to 2.1 K/ps, under 0.3 GPa, and another, PET-MAD, annealed them. VASP, in r²SCAN+rVV10 without spin, then relaxed each glass's atoms and volume at 0 K. The melts were cooled under a load, which was chosen to bring six trial glasses near their measured densities. So fast a quench leaves more disorder than a real glass has, and the composition may really crystallise or unmix.", "cell": "Number 4 of 6. One cell's values scatter about the glass's.", "atoms_in_the_cell": {"S": 54, "Sb": 46}, "structure": {"method": "A learned potential's quench, last relaxed in r²SCAN+rVV10 by our DFT code.", "cubic_cell_side_angstrom": 14.16, "positions_angstrom": {"S": [[12.01, 5.96, 11.59], [5.66, 9.37, 7.53], [9.37, 10.27, 2.49], [7.44, 2.39, 5.5], [0.1, 12.76, 1.22], [9.78, 3.52, 12.75], [6.75, 13.2, 11.55], [3.22, 14.1, 13.07], [2.33, 4.46, 3.69], [4.17, 5.14, 10.5], [0.74, 14.01, 10.22], [10.49, 14.03, 1.31], [9.5, 0.59, 7.99], [10.29, 6.09, 5.96], [7.28, 5.54, 7.82], [12.97, 8.99, 1.82], [12.95, 13.05, 7.18], [8.32, 5.0, 2.72], [4.17, 2.9, 14.14], [7.3, 0.37, 2.8], [12.01, 11.8, 3.92], [7.71, 9.83, 13.69], [10.28, 3.8, 9.29], [10.88, 11.88, 9.82], [3.01, 6.4, 7.04], [9.48, 11.23, 6.48], [0.81, 6.44, 9.87], [12.56, 3.84, 0.36], [12.96, 0.64, 12.87], [4.48, 8.43, 13.52], [1.57, 2.06, 5.77], [12.57, 2.29, 7.31], [13.83, 10.07, 9.6], [4.44, 14.05, 5.57], [6.44, 11.37, 4.79], [7.33, 7.61, 4.64], [1.04, 3.85, 12.4], [1.32, 6.25, 0.83], [4.07, 0.22, 9.19], [6.91, 5.45, 13.5], [12.93, 3.59, 4.01], [0.83, 9.21, 12.62], [10.45, 1.07, 4.65], [4.56, 3.2, 7.28], [2.76, 0.69, 2.45], [10.4, 7.61, 9.2], [3.47, 8.85, 10.2], [7.04, 7.98, 10.57], [2.27, 9.79, 1.77], [2.59, 11.54, 7.89], [4.82, 5.7, 2.07], [9.91, 7.11, 0.48], [13.45, 7.4, 6.99], [11.4, 9.63, 12.61]], "Sb": [[13.04, 8.06, 13.64], [0.63, 9.99, 5.41], [12.77, 11.32, 11.42], [7.2, 12.02, 7.03], [11.93, 5.69, 9.12], [4.18, 11.93, 9.75], [6.16, 0.82, 7.11], [9.54, 12.14, 4.16], [8.88, 13.37, 13.14], [5.98, 9.67, 11.92], [11.6, 11.05, 1.61], [2.67, 6.73, 2.85], [12.79, 3.12, 12.19], [13.68, 7.54, 4.52], [4.46, 5.31, 13.81], [6.59, 1.43, 11.03], [3.76, 1.97, 11.8], [12.9, 0.71, 1.11], [1.07, 13.35, 3.41], [9.89, 2.62, 6.62], [8.52, 4.48, 10.85], [6.03, 4.49, 5.91], [0.94, 3.76, 0.68], [10.64, 5.72, 2.37], [3.75, 10.69, 0.04], [12.14, 10.77, 7.91], [6.39, 10.81, 1.39], [2.0, 12.49, 11.7], [9.15, 1.82, 2.24], [3.7, 1.9, 4.4], [8.05, 1.96, 13.5], [11.8, 0.32, 8.87], [12.94, 1.31, 5.01], [2.28, 7.3, 11.75], [0.66, 4.38, 5.42], [1.47, 8.35, 7.72], [7.53, 6.9, 1.26], [1.87, 13.88, 8.02], [8.51, 7.53, 6.87], [9.7, 7.06, 11.54], [5.09, 7.26, 8.97], [2.78, 11.05, 3.81], [2.39, 4.72, 8.91], [5.44, 9.08, 5.14], [6.51, 13.59, 0.59], [10.82, 7.91, 4.3]]}}, "density": {"method": "The volume that VASP's r²SCAN+rVV10 gave after the learned potential's quench.", "known_error": "It was about 4% under the measured density in 32 chalcogenide glasses and films.", "g_per_cm3": 4.29}, "thermal_conductivity": {"method": "Calculated by the harmonic theory of Allen and Feldman, in r²SCAN+rVV10 without spin, by our plane-wave PAW DFT code. That relaxed the cell's atoms again at its volume, to 0.003 eV/Å, and found its force constants by perturbation theory, at 300 eV and Γ. They were interpolated to 4×4×4 wavevectors, with the long-ranged forces of the Born charges. A mode's diffusivity sums its couplings to the others by the heat flux, and we gave that sum's delta function a Gaussian's standard deviation of 0.45 meV, which is four spacings of the lower half of the modes. The modes have Bose–Einstein statistics, and the structure is frozen at every temperature. Anharmonicity, the long free paths of sound waves, any electrons' heat and a film's interfaces are left out.", "known_error": "It usually reads low, and it failed its check on changes. For about 35 chalcogenide glasses and films at room temperature, it gave a median of about 0.75 of the measured value, and 0.6 to 1.15 for eight in ten. Most bulk selenides read about 0.7, as did Ge₂Sb₂Te₅, the best-measured film, while one laboratory's films and two Te-rich glasses mostly read high. It followed the changes among bulk Ge–Ga–Se glasses, but among like tellurides it did worse than assuming none. Other temperatures are unchecked, and many such glasses soften or crystallise below 600 K.", "cautions": ["Some of these results are doubtful; see the notes after them."], "at_300_k_w_per_m_k": 0.2, "along_x_y_and_z_at_300_k_w_per_m_k": [0.203, 0.205, 0.192], "by_temperature_w_per_m_k": {"100 K": 0.163, "150 K": 0.182, "200 K": 0.191, "250 K": 0.197, "300 K": 0.2, "400 K": 0.203, "500 K": 0.205, "600 K": 0.206}, "notes_on_the_results": {"cautions": ["In this cell, some interpolated modes away from Γ are imaginary, and are left out."]}}, "dielectric_response": {"method": "Perturbation theory in r²SCAN+rVV10 by our DFT code, on one shifted k-point, with the ions' part from the harmonic modes at Γ. One soft mode can dominate that part in a cell.", "known_error": "These weren't checked against measurements, and defect levels in a quenched cell's gap can inflate them. In 99 chalcogenide cells the electronic constant was a median 6% above that of a method in VASP, and the static one 9%. In this cell, the program warned that the k-points may be too few for this response.", "electronic_dielectric_constant": 10.3, "static_dielectric_constant": 31.3, "mean_born_charges_e": {"S": -2.26, "Sb": 2.65}}, "notes_on_the_results": {"remarks": ["1 of the 6 melts showed Bragg peaks at first, and ended amorphous only when cooled again, faster."]}, "run_times": ["r²SCAN+rVV10 relaxation, perturbation theory with a field and Allen–Feldman sums in our DFT code (100 atoms): 737 s on 16 vCPUs (AMD EPYC)."]}